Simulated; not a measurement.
{"formula": "Mg4Pd3Pt", "space_group": "R-3m", "property": "electric field gradients and quadrupole couplings", "method": {"name": "r²SCAN", "program": "dft", "known_error": "In our tests on 74 crystals, 83 quadrupole couplings of various elements lay typically 10% from the measured ones, and within 25% four times in five, though small ones can be far off."}, "notes": ["Spin–orbit coupling is left out, which can move the gradients at and beside Pt. In our tests it moved some heavy elements' by next to nothing, and Bi's in Bi₂Se₃ by over half."], "caution": "Some of these results are doubtful; see the notes after them.", "values": {"sites": null}, "structure": {"cell": {"a": 4.453, "c": 21.822}, "sites": [["Mg", "6c", 0, 0, 0.1256], ["Mg", "6c", 0, 0, 0.3756], ["Pd", "3a", 0, 0, 0], ["Pd", "6c", 0, 0, 0.2505], ["Pt", "3b", 0, 0, 0.5]], "relaxed_in": "r²SCAN", "starting_structure": "a calculated one from the Alexandria database"}, "ground_state": {"method": "r²SCAN", "program": "dft", "energy_above_hull_meV_per_atom": 1, "magnetic_order": "none"}, "notes_on_the_results": {"notes": ["The gradients are for atoms at rest. Vzz is the tensor's principal value of largest size, in 10²¹ V/m², and η its asymmetry. A site's number counts its element's sites in the structure's order. None is given as a value, since a gradient at Pt didn't settle.", "The gradient at Pt didn't settle, since its Vzz of about +0.12 changes by 0.10 on a coarser mesh of k-points.", "Vzz at other sites: Mg1 +0.30, Mg2 −0.30, Pd1 +0.04, Pd2 −0.04. Vzz at Pd2 is unsure, since it changes much with the k-points.", "At another element's site that isn't called unsure, a coarser mesh of k-points may change the gradient by up to a quarter, or by 0.04 × 10²¹ V/m² where it is small."]}, "run_times": {"this_property": ["r²SCAN single point with electric field gradients (8 atoms, 2,916 k-points, 800 eV cutoff): 26 s on 16 vCPUs (AMD EPYC).", "r²SCAN single point with electric field gradients (8 atoms, 1,372 k-points, 800 eV cutoff): 42 s on 4 vCPUs (AMD EPYC).", "Together these used 9.7 vCPU-minutes."]}}